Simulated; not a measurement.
{"formula": "Mg3Au3Ga8", "space_group": "Immm", "property": "relaxed structure and formation energy", "method": {"name": "r²SCAN", "program": "dft", "known_error": "On alloys and other crystals with few anions or none in our tests, it missed measured formation enthalpies by 0.05 eV per atom and volumes by 1.5% on average. Its competing phases and elements may have used any of our builds. Put on one zero, their energies agreed within 0.13 meV per atom in nine of ten, but about one magnetic run in fifty ended in another state."}, "notes": ["The values with spin–orbit coupling rest on a further run, with no atom moved. All the others leave it out.", "The hull is built from a list of measured and predicted phases of these elements, in the same method. Most of those were relaxed by a learned potential and then loosely by DFT, which in a few left the potential's cell as it was.", "In our tests the cohesive energies of 22 transition metals missed by 0.4 eV per atom on average, and a compound carries its elements' errors in proportion.", "The states at the Fermi level are averaged over about 0.1 eV.", "A label such as Mg1 counts that element's sites, in the structure's order.", "The formation energy is relative to hcp Mg, fcc Au and α-Ga.", "Our list of phases has no other structure of this formula, so none was compared."], "structure": {"cell": {"a": 4.121, "b": 10.175, "c": 12.034}, "sites": [["Mg", "2a", 0, 0, 0], ["Mg", "4i", 0, 0, 0.3243], ["Au", "2d", 0.5, 0, 0.5], ["Au", "4h", 0, 0.2028, 0.5], ["Ga", "8l", 0, 0.2818, 0.1423], ["Ga", "8l", 0, 0.3787, 0.3384]], "relaxed_in": "r²SCAN", "before_relaxation": {"source": "a guess, made by putting other elements into a known structure and scaling its cell", "space_group": "Immm", "cell": {"a": 4.422, "b": 9.847, "c": 12.011}, "sites": [["Mg", "2a", 0, 0, 0], ["Mg", "4i", 0, 0, 0.2982], ["Au", "2d", 0.5, 0, 0.5], ["Au", "4h", 0, 0.1737, 0.5], ["Ga", "8l", 0, 0.275, 0.1403], ["Ga", "8l", 0, 0.3721, 0.3459]]}}, "values": {"formation_energy_eV_per_atom": -0.188, "energy_above_hull_meV_per_atom": 99, "cohesive_energy_eV_per_atom": 2.91, "band_gap_eV": 0.0, "states_at_fermi_level_per_eV_per_atom": 0.19, "unenhanced_sommerfeld_coefficient_mJ_per_K2_per_mol_of_atoms": 0.45, "density_g_per_cm3": 8.04, "volume_Å3_per_atom": 18.02, "magnetic_order": "none", "formation_energy_with_spin_orbit_eV_per_atom": -0.197, "band_gap_with_spin_orbit_eV": 0.0, "states_at_fermi_level_with_spin_orbit_per_eV_per_atom": 0.19, "dimensions_of_bonding": 3, "is_polar": false, "nearest_neighbours_Å": {"Ga–Ga": 2.47, "Au–Ga": 2.64, "Mg–Au": 2.95, "Mg–Ga": 3.06}, "neighbours": {"Mg1": "12 Ga (8 at 3.09 and 4 at 3.34 Å)", "Mg2": "4 Au at 2.95 Å and 8 Ga (4 at 3.06 and 4 at 3.10 Å)", "Au1": "4 Ga at 2.80 Å, 4 Au at 2.92 Å and 4 Mg at 2.95 Å [cuboctahedron]", "Au2": "6 Ga (2 at 2.64 and 4 at 2.68 Å), 2 Au at 2.92 Å and 2 Mg at 2.95 Å", "Ga1": "3 Ga (1 at 2.56 and 2 at 2.64 Å), 3 Au (2 at 2.68 and 1 at 2.80 Å) and 3 Mg (2 at 3.06 and 1 at 3.34 Å)", "Ga2": "4 Ga (1 at 2.47, 1 at 2.56 and 2 at 2.64 Å), 1 Au at 2.64 Å and 4 Mg (2 at 3.09 and 2 at 3.10 Å)"}, "shortest_distances_of_other_pairs_Å": {"Mg–Mg": 3.9}, "lowest_mixture_of_other_formulas": [{"formula": "MgAuGa", "space_group": "P-62m", "share_of_atoms": 0.643, "formation_energy_eV_per_atom": -0.447, "structure_is_from": "the Materials Project"}, {"formula": "Ga", "share_of_atoms": 0.357}], "energy_above_that_mixture_meV_per_atom": 99}, "notes_on_the_results": {"notes": ["DFT reaches this structure both by itself and after a learned potential has taken the relaxation's first steps. No distortion of lower symmetry was looked for, except any that an order of spins or orbitals brings, so the crystal may be unstable against one.", "No moments survive from a start with parallel spins."]}, "run_times": {"relaxation_and_ground_state": ["The learned potential PET-MAD, first guess at the structure, which DFT may not use (14 atoms): 11 s on 4 vCPUs (Intel Xeon).", "r²SCAN single point, 4 runs (14 atoms): from 13 s (135 k-points, light settings) to 48 s (135 k-points, spin-polarised, light settings) on 4 vCPUs, summing to 95 s.", "r²SCAN relaxation, 4 runs (14 atoms): from 9 s (81 k-points, 5 steps) to 16 s (375 k-points, 6 steps) on 16 vCPUs, summing to 48 s.", "r²SCAN single point with band energies (14 atoms, 192 k-points, bands at 166 k-points): 27 s on 16 vCPUs (AMD EPYC).", "r²SCAN single point with density of states (14 atoms, 81 k-points, 648-point k-mesh for the density of states): 14 s on 16 vCPUs (AMD EPYC).", "r²SCAN+SOC single point with density of states (14 atoms, 81 k-points, 648-point k-mesh for the density of states): 32 s on 16 vCPUs (AMD EPYC).", "Together these used 39 vCPU-minutes."]}}